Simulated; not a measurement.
{"formula": "La2OSeF2", "space_group": "P6_3/m", "property": "electric field gradients and quadrupole couplings", "method": {"name": "r²SCAN", "program": "dft", "known_error": "In our tests on 74 crystals, 83 quadrupole couplings of various elements lay typically 10% from the measured ones, and within 25% four times in five, though small ones can be far off."}, "notes": ["The gradients are for atoms at rest. Vzz is the tensor's principal value of largest size. A coupling is the size of eQVzz/h, for the isotope's tabulated quadrupole moment Q (Stone, IAEA, INDC(NDS)-0833, 2021). A site's number counts its element's sites in the structure's order.", "The remaining notes are on the crystal's structure and ground state.", "The gap in r²SCAN is typically 20 to 30% too narrow, by our tests."], "caution": "Some of these results are doubtful; see the notes after them.", "values": {"sites": {"La1": {"Vzz_1e21_V_per_m2": -5.97, "asymmetry": 0.96, "Vzz_axis": "at right angles to c", "isotope": "139La", "quadrupole_coupling_size_MHz": 29.8, "highest_NQR_line_MHz": 5.74}, "La2": {"Vzz_1e21_V_per_m2": 11.1, "asymmetry": 0.49, "Vzz_axis": "at right angles to c", "isotope": "139La", "quadrupole_coupling_size_MHz": 55.1, "highest_NQR_line_MHz": 11.5}, "O": {"Vzz_1e21_V_per_m2": 0.86, "asymmetry": 0.31, "isotope": "17O", "quadrupole_coupling_size_MHz": 0.531, "highest_NQR_line_MHz": 0.156}, "Se": {"Vzz_1e21_V_per_m2": -3.97, "asymmetry": 0.91}, "F1": {"Vzz_1e21_V_per_m2": 1.49, "asymmetry": 0.19}, "F2": {"Vzz_1e21_V_per_m2": -2.37, "asymmetry": 0.4}}}, "structure": {"cell": {"a": 14.088, "c": 3.992}, "sites": [["La", "6h", 0.0536, 0.2894, 0.25], ["La", "6h", 0.1195, 0.6035, 0.25], ["O", "6h", 0.4286, 0.0156, 0.25], ["Se", "6h", 0.4852, 0.282, 0.25], ["F", "6h", 0.068, 0.752, 0.25], ["F", "6h", 0.2114, 0.1098, 0.25]], "relaxed_in": "r²SCAN", "starting_structure": "a calculated one from the Open Quantum Materials Database"}, "ground_state": {"method": "r²SCAN", "program": "dft", "energy_above_hull_meV_per_atom": 0, "magnetic_order": "none"}, "notes_on_the_results": {"notes": ["Where the asymmetry is near 1, Vzz's sign and axis say little."]}, "run_times": {"this_property": ["r²SCAN single point with electric field gradients (36 atoms, 90 k-points): 18 s on 16 vCPUs (AMD EPYC)."]}}